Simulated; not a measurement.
{"title": "SiH₂Cl* + H* → SiH₂* + HCl(g), at neighbouring atoms of two dimers in one row (Si–SiH₂Cl and Si–H) on otherwise H-covered Si(001)-2×1", "sort": "elimination from an adsorbed fragment", "process": "epitaxy on Si from the vapour, or its doping, pretreatment or contamination", "equation": "SiH₂Cl* + H* → SiH₂* + HCl(g)", "surface": "H-covered Si(001)-2×1: rows of dimers, eight to a cell. Each dangling bond bears H, except at the reacting site. The site is neighbouring atoms of two dimers in one row (Si and Si), of which the first bears SiH₂Cl and the second H. In the equation, * marks a group on the surface.", "series": [{"series": "elimination from an adsorbed fragment, as the reaction changes (crystal: Si; face: (001)-2×1; cover of the other sites: H; site: neighbouring atoms of two dimers in one row)", "what_changes": "the reaction", "here": "SiH₂Cl* + H* → SiH₂* + HCl(g), at neighbouring atoms of two dimers in one row (Si–SiH₂Cl and Si–H)"}, {"series": "elimination from an adsorbed fragment, as the site changes (reaction: SiH₂Cl* + H* → SiH₂* + HCl(g); crystal: Si; face: (001)-2×1; cover of the other sites: H)", "what_changes": "the site", "here": "at neighbouring atoms of two dimers in one row (Si–SiH₂Cl and Si–H)"}, {"series": "elimination from an adsorbed fragment, as the crystal changes (reaction: SiH₂Cl* + H* → SiH₂* + HCl(g); face: (001)-2×1; cover of the other sites: H; site: neighbouring atoms of two dimers in one row)", "what_changes": "the crystal", "here": "Si, at neighbouring atoms of two dimers in one row (Si–SiH₂Cl and Si–H)"}, {"series": "elimination from an adsorbed fragment, as the site's atoms change (reaction: SiH₂Cl* + H* → SiH₂* + HCl(g); crystal: Si; face: (001)-2×1; cover of the other sites: H; site: neighbouring atoms of two dimers in one row)", "what_changes": "the site's atoms", "here": "at neighbouring atoms of two dimers in one row (Si–SiH₂Cl and Si–H)"}], "method": {"slab": "The slab has 7 atomic layers, and was built at the bulk's r²SCAN+rVV10 lattice constants. Its lowest two layers are held, as is the underside's ending of H. The top's reconstruction and cover were chosen, and weren't tested against others. For this record DFT relaxed all but the 64 held atoms of the slab's 163 (Si₁₁₃H₄₉Cl), in a periodic cell of 15.37 by 15.37 Å at 90° (2.36 nm²) that is 25 Å high.", "dft": "Plane-wave PAW DFT in our DFT code, with a cutoff of 510 eV (around which the plane waves fade out), the single k-point (0.25, 0.25), Gaussian smearing of 0.02 eV and a dipole correction. Each gas is one molecule in a box, at the same cutoff. Structures were converged on r²SCAN+rVV10's own forces, to 0.03 eV/Å unless a doubt says otherwise, by our optimiser, in which a learned potential only chooses the next point. Each energy is then a single point with a search for lower electronic states, magnetic ones included. The values in HSE06-D3(BJ), rev-vdW-DF2, RPBE and ωB97M-V are such single points on r²SCAN+rVV10's structures, and not those methods' own minima or saddles. RPBE has no dispersion term, so can put a state that dispersion binds, as it does a large adsorbed molecule, far too high.", "search": "Paths were searched with the potential PET-MAD (PET-MAD-S 1.6, learned from r²SCAN without spin), with D3(BJ) added. From 2 choices of reacting atoms it relaxed 99 poses with the bonds half made, tried to climb from 7 of them to saddles, and drove the bonds from 10 other starts, and found 13 paths, repeats included. The choices were of these sorts: the group's Cl leaves with the other site's H; the group's Cl leaves with the other site's H, and its Si atom bonds to that site. 2 of the lowest paths were then tried in DFT. The record gives one that runs downhill from the gas if there is one, and otherwise the lowest, preferring those without side reactions. Each saddle has a negative curvature in DFT, and was followed down on both sides. A lower path, or another reaction altogether, may exist.", "clusters": "A value “on a cluster” is the slab's in ωB97M-V, plus the named method's less ωB97M-V's on H13ClSi6, which is cut from each structure around the reacting atoms, with H on its 9 cut bonds. A gas is its own cluster. Those runs are our DFT code's, all-electron and scalar-relativistic, with the functionals in x2c-TZVPPall with added diffuse functions, and with no counterpoise correction. CCSD(T) is on restricted Hartree–Fock orbitals, with a frozen core and frozen natural orbitals, in x2c-TZVPPall, and MP2 adds the step to x2c-QZVPPall with diffuse functions, without extrapolating. Whatever the cluster leaves out, such as most of a molecule's binding by dispersion, stays the hybrid's. As a test of the cut, the change from r²SCAN+rVV10 to ωB97M-V in the barrier differs by 0.06 eV between cluster and slab, or 2% of that value.", "zero_point_terms": "They are harmonic, from the vibrations of 11 atoms at and around the reacting bonds, with all the others held. Each is for r²SCAN+rVV10's own states, and needn't suit a method whose value is between others."}, "known_errors": ["This sort of step hasn't been checked against measurements. Where 17 of our saddles' energies from the gas were set against experiments, mostly for small molecules on silicon and metals, r²SCAN+rVV10 was off by 0.38 eV on average (70% of their mean size), and too low in 16. On the same structures the error was 0.30 eV (55%) in rev-vdW-DF2, 0.28 eV (51%) in RPBE.", "In 94 random steps of this kind, a second search with two to four times the tries found a path more than 0.1 eV lower, or one with no barrier, in 6, where barriers averaged 1.0 eV. Six slower ones hadn't ended, and neither search can find a mechanism that wasn't among its routes.", "On our structures, mostly of non-metals, VASP's single points repeated 133 of r²SCAN+rVV10's barriers to 0.008 eV on average (1% of their mean size), and 159 reaction energies to 0.012 eV (1%). A finer k-mesh moved such values by under 0.01 eV on average (under 1%), and by 0.17 eV at most.", "Energies are electronic ones, extrapolated to no smearing, with no zero-point, thermal or entropy terms and no spin–orbit coupling. They hold for this slab and coverage, and the slab's size wasn't varied for this case."], "reacting_bonds": {"site_and_mechanism": "the group's Cl leaves with the other site's H, and its Si atom bonds to that site", "bonds_to_form": ["Cl161–H159", "Si160–Si15"], "bonds_to_break": ["Si160–Cl161", "Si15–H159"]}, "outcome": "One saddle was found on the path.", "values": [{"quantity": "barrier", "definition": "The energy of the saddle less that of the path's start. In RPBE, another of the path's saddles or minima gives a larger value, which is the one given.", "eV": {"r²SCAN+rVV10": 2.87, "CCSD(T) on a cluster": 3.24, "HSE06-D3(BJ)": 2.92, "rev-vdW-DF2": 2.66, "RPBE": 2.76, "ωB97M-V": 3.2}, "agreement": "The slab's 4 methods with dispersion span 0.54 eV, or 19% of r²SCAN+rVV10's value.", "zero_point_term_to_add_eV": {"r²SCAN+rVV10": -0.11}}, {"quantity": "reverse barrier", "definition": "The energy of the saddle less that of the path's end.", "eV": {"r²SCAN+rVV10": 0.98, "CCSD(T) on a cluster": 1.25, "HSE06-D3(BJ)": 1.07, "rev-vdW-DF2": 0.91, "RPBE": 0.96, "ωB97M-V": 1.16}, "agreement": "The slab's 4 methods with dispersion span 0.25 eV, or 26% of r²SCAN+rVV10's value.", "zero_point_term_to_add_eV": {"r²SCAN+rVV10": -0.04}}, {"quantity": "reaction energy", "definition": "The energy of the products apart less that of the surface before the step. It's negative where the step releases energy. The surface after was relaxed from this path's end, and may not be in its lowest form.", "eV": {"r²SCAN+rVV10": 2.05, "CCSD(T) on a cluster": 2.12, "HSE06-D3(BJ)": 2.04, "rev-vdW-DF2": 1.91, "RPBE": 1.69, "ωB97M-V": 2.17}, "agreement": "The slab's 4 methods with dispersion agree on the sign, and span 0.26 eV, or 13% of r²SCAN+rVV10's value. RPBE, without dispersion, has the same sign as r²SCAN+rVV10.", "zero_point_term_to_add_eV": {"r²SCAN+rVV10": -0.08}}, {"quantity": "reaction energy before anything leaves", "definition": "The energy of the path's end less that of the surface before the step.", "eV": {"r²SCAN+rVV10": 1.85, "CCSD(T) on a cluster": 1.94, "HSE06-D3(BJ)": 1.79, "rev-vdW-DF2": 1.71, "RPBE": 1.8, "ωB97M-V": 1.97}, "agreement": "The slab's 4 methods with dispersion agree on the sign, and span 0.26 eV, or 14% of r²SCAN+rVV10's value. RPBE, without dispersion, has the same sign as r²SCAN+rVV10.", "zero_point_term_to_add_eV": {"r²SCAN+rVV10": -0.06}}, {"quantity": "desorption energy of what leaves", "definition": "The energy of the products apart less that of the path's end. It includes the surface's relaxation afterwards, and no barrier to it was searched for.", "eV": {"r²SCAN+rVV10": 0.2, "CCSD(T) on a cluster": 0.18, "HSE06-D3(BJ)": 0.24, "rev-vdW-DF2": 0.19, "RPBE": -0.11, "ωB97M-V": 0.2}, "agreement": "The slab's 4 methods with dispersion agree on the sign, and span 0.05 eV, or 25% of r²SCAN+rVV10's value. RPBE, without dispersion, has the opposite sign to r²SCAN+rVV10.", "zero_point_term_to_add_eV": {"r²SCAN+rVV10": -0.02}}], "rate_constants": {"about": "log₁₀ of rates in s⁻¹ over one saddle at one site, by harmonic transition-state theory. Each takes its method's energies, and r²SCAN+rVV10's quantum vibrations of the atoms that the zero-point terms cover, with those under 50 cm⁻¹ raised to that. The spread is that of the methods with dispersion. It isn't the whole error, since tunnelling, other paths, anharmonic motion and the other atoms' entropy are left out. None is given where a barrier is too low for the theory, or from a molecule that the method binds by under 3kT. They haven't been checked against measurements, and aren't rates of growth or etching.", "tables": [{"of": "From the path's start over the saddle. In RPBE another saddle or minimum gives a larger rise, so there the step is probably slower.", "rates": [{"celsius": 400, "log10_per_second": {"r²SCAN+rVV10": -7.7, "CCSD(T) on a cluster": -10.5, "HSE06-D3(BJ)": -8.0, "rev-vdW-DF2": -6.1, "RPBE": -6.2, "ωB97M-V": -10.2}, "spread_in_decades": 4.4}, {"celsius": 600, "log10_per_second": {"r²SCAN+rVV10": -2.9, "CCSD(T) on a cluster": -5.0, "HSE06-D3(BJ)": -3.1, "rev-vdW-DF2": -1.6, "RPBE": -1.7, "ωB97M-V": -4.8}, "spread_in_decades": 3.4}, {"celsius": 800, "log10_per_second": {"r²SCAN+rVV10": 0.2, "CCSD(T) on a cluster": -1.6, "HSE06-D3(BJ)": 0.0, "rev-vdW-DF2": 1.2, "RPBE": 1.1, "ωB97M-V": -1.4}, "spread_in_decades": 2.8}, {"celsius": 1000, "log10_per_second": {"r²SCAN+rVV10": 2.3, "CCSD(T) on a cluster": 0.8, "HSE06-D3(BJ)": 2.1, "rev-vdW-DF2": 3.1, "RPBE": 3.1, "ωB97M-V": 1.0}, "spread_in_decades": 2.3}]}, {"of": "Backwards from the path's end over the saddle. The molecule can desorb instead, so this doesn't rank gases by how readily they react.", "rates": [{"celsius": 400, "log10_per_second": {"r²SCAN+rVV10": 4.9, "CCSD(T) on a cluster": null, "HSE06-D3(BJ)": 4.3, "rev-vdW-DF2": 5.5, "RPBE": null, "ωB97M-V": 3.6}}]}]}, "states": {"about": "All of these are r²SCAN+rVV10's, unless a key names another method. An atom's number is its place in the cell, and a bonded neighbour is any atom within about 1.3 times the sum of the covalent radii, which at a saddle can be a mere contact. Energies count from the surface before the step, with any arriving gas far away. An imaginary wavenumber is from DFT's curvature along a direction that the optimiser's model gave, so its size is a lower limit. Stiff vibrations are the harmonic ones above 1300 cm⁻¹, of the atoms around the reacting bonds alone. Bader's charges are left out where their basins were doubtful, and on a slab with covalent bonds between like atoms, where their signs can mislead. Löwdin's are on another scale, and are too positive by the electrons that their orbitals miss, as their mean shows. A slab's gap and edges are those of the whole thin slab at its k-points, surface states and underside included, so they aren't the material's own. Those points omit Γ, so they can overstate even the slab's gap, and serve only to compare states. Where a molecule has no bound empty level, its LUMO is a state of its box. The dipole is the whole cell's, and is positive where its positive end is on top.", "in_order": [{"state": "the surface before the step", "is": "a minimum", "energy_eV": 0.0, "lengths_Å": {"Cl161–H159": 4.52, "Si160–Si15": 4.5, "Si160–Cl161": 2.06, "Si15–H159": 1.49}, "stiff_vibrations_per_cm": [2155, 2162, 2198, 2208], "bonded_neighbours_Å": {"Si15": "H159 1.49, Si31 2.36, Si27 2.36, Si16 2.41", "H159": "Si15 1.49", "Si160": "H163 1.48, H162 1.48, Cl161 2.06, Si11 2.34", "Cl161": "Si160 2.06"}, "loewdin_charges_e": {"Si15": 0.15, "H159": -0.04, "Si160": 0.63, "Cl161": -0.25, "mean of all atoms": 0.04}, "gap_eV": {"r²SCAN+rVV10": 1.97, "HSE06-D3(BJ)": 2.43}, "band_edges_from_the_vacuum_eV": {"r²SCAN+rVV10": {"highest_filled": -5.51, "lowest_empty": -3.54}, "HSE06-D3(BJ)": {"highest_filled": -5.77, "lowest_empty": -3.34}}, "dipole_e_Å": 0.02}, {"state": "the path's start", "is": "a minimum", "energy_eV": -0.04, "lengths_Å": {"Cl161–H159": 3.07, "Si160–Si15": 4.55, "Si160–Cl161": 2.07, "Si15–H159": 1.49}, "stiff_vibrations_per_cm": [2156, 2180, 2202, 2218], "bonded_neighbours_Å": {"Si15": "H159 1.49, Si31 2.36, Si27 2.36, Si16 2.41", "H159": "Si15 1.49", "Si160": "H163 1.48, H162 1.48, Cl161 2.07, Si11 2.35", "Cl161": "Si160 2.07"}, "loewdin_charges_e": {"Si15": 0.15, "H159": -0.04, "Si160": 0.63, "Cl161": -0.25, "mean of all atoms": 0.04}, "gap_eV": {"r²SCAN+rVV10": 1.97, "HSE06-D3(BJ)": 2.43}, "dipole_e_Å": 0.17}, {"state": "the saddle", "is": "a saddle", "energy_eV": 2.83, "lengths_Å": {"Cl161–H159": 1.89, "Si160–Si15": 2.8, "Si160–Cl161": 2.77, "Si15–H159": 1.71}, "angles_deg": {"Si160–Cl161–H159": 38, "Si15–H159–Cl161": 144, "Cl161–Si160–Si15": 76, "H159–Si15–Si160": 36}, "imaginary_wavenumber_per_cm": 475, "stiff_vibrations_per_cm": [2168, 2209, 2252], "bonded_neighbours_Å": {"Si15": "H159 1.71, Si27 2.32, Si31 2.38, Si16 2.40, Si160 2.80", "H159": "Si15 1.71, Si160 1.73", "Si160": "H163 1.48, H162 1.48, H159 1.73, Si11 2.43, Si15 2.80", "Cl161": "none"}, "loewdin_charges_e": {"Si15": 0.18, "H159": 0.04, "Si160": 0.61, "Cl161": -0.54, "mean of all atoms": 0.04}, "gap_eV": {"r²SCAN+rVV10": 1.82, "HSE06-D3(BJ)": 2.29}, "dipole_e_Å": -0.3}, {"state": "the path's end", "is": "a minimum", "energy_eV": 1.85, "lengths_Å": {"Cl161–H159": 1.29, "Si160–Si15": 2.42, "Si160–Cl161": 4.02, "Si15–H159": 2.65}, "stiff_vibrations_per_cm": [2150, 2156, 2170, 2724], "bonded_neighbours_Å": {"Si15": "Si27 2.35, Si16 2.40, Si160 2.42, Si31 2.42", "H159": "Cl161 1.29", "Si160": "H163 1.49, H162 1.49, Si11 2.40, Si15 2.42", "Cl161": "H159 1.29"}, "loewdin_charges_e": {"Si15": -0.05, "H159": 0.23, "Si160": 0.34, "Cl161": -0.19, "mean of all atoms": 0.04}, "gap_eV": {"r²SCAN+rVV10": 1.92, "HSE06-D3(BJ)": 2.38}, "dipole_e_Å": 0.1}, {"state": "the surface after the step", "is": "a minimum", "lengths_Å": {"Si160–Si15": 2.41}, "stiff_vibrations_per_cm": [2148, 2154, 2166], "bonded_neighbours_Å": {"Si15": "Si27 2.35, Si16 2.41, Si160 2.41, Si31 2.41", "Si160": "H163 1.49, H162 1.49, Si11 2.41, Si15 2.41"}, "loewdin_charges_e": {"Si15": -0.01, "Si160": 0.34, "mean of all atoms": 0.04}, "gap_eV": {"r²SCAN+rVV10": 1.94, "HSE06-D3(BJ)": 2.39}, "band_edges_from_the_vacuum_eV": {"r²SCAN+rVV10": {"highest_filled": -5.33, "lowest_empty": -3.39}, "HSE06-D3(BJ)": {"highest_filled": -5.58, "lowest_empty": -3.19}}, "dipole_e_Å": 0.23}, {"state": "the leaving gas", "is": "a molecule of HCl", "lengths_Å": {"Cl161–H159": 1.28}, "stiff_vibrations_per_cm": [2969], "bonded_neighbours_Å": {"H159": "Cl161 1.28", "Cl161": "H159 1.28"}, "loewdin_charges_e": {"H159": 0.28, "Cl161": -0.19, "mean of all atoms": 0.05}, "homo_lumo_gap_eV": {"r²SCAN+rVV10": 7.77, "HSE06-D3(BJ)": 8.29}}]}, "structures": {"about": "Positions in Å of the reacting groups and the atoms that hold them, with the vacuum along +z. The slab is periodic in its plane, so two bonded atoms may be printed a cell apart. The minima and saddles are r²SCAN+rVV10's.", "the path's start": "Si11 8.39 7.69 14.98; Si15 8.41 11.54 14.99; Si16 10.82 11.54 14.98; Si27 7.80 9.62 13.77; Si31 7.80 13.46 13.76; H159 7.90 11.57 16.39; Si160 7.34 7.64 17.07; Cl161 6.07 9.26 17.24; H162 6.49 6.42 17.20; H163 8.28 7.69 18.22", "the saddle": "Si11 8.41 7.88 15.01; Si15 8.44 11.36 14.82; Si16 10.83 11.48 14.96; Si27 7.85 9.56 13.48; Si31 7.76 13.43 13.84; H159 7.74 11.12 16.36; Si160 7.42 9.44 16.59; Cl161 6.53 11.85 17.62; H162 5.98 9.33 16.28; H163 7.84 9.27 18.00", "the path's end": "Si11 8.40 7.89 14.97; Si15 8.42 11.33 14.97; Si16 10.81 11.48 14.96; Si27 7.87 9.61 13.46; Si31 7.77 13.39 13.88; H159 6.79 12.50 16.71; Si160 7.61 9.60 16.46; Cl161 6.01 13.13 17.52; H162 6.13 9.62 16.34; H163 7.95 9.63 17.92"}, "run_times": ["relaxations with the learned potential PET-MAD and D3(BJ) (163 atoms): 30 s on 8 vCPUs (AMD EPYC).", "search for the step's paths with the learned potential PET-MAD and D3(BJ) (163 atoms): 1,951 s on 16 vCPUs (AMD EPYC).", "r²SCAN+rVV10 relaxation in our DFT code, with the learned potential PET-MAD choosing the steps, 2 runs (161 to 163 atoms): 50 to 51 s each on 16 vCPUs (AMD EPYC).", "r²SCAN+rVV10 single point in our DFT code, with a search for lower electronic states, 6 runs (161 to 163 atoms): 85 to 218 s each on 16 vCPUs (AMD EPYC).", "r²SCAN+rVV10 search for saddles and their ends in our DFT code, with the learned potential PET-MAD choosing the steps (163 atoms): 1,983 s on 16 vCPUs (Intel Xeon).", "r²SCAN+rVV10 relaxation of a molecule in our DFT code, with the learned potential PET-MAD choosing the steps (2 atoms): 14 s on 8 vCPUs (Intel Xeon).", "r²SCAN+rVV10 single point of a molecule in our DFT code, with a search for lower electronic states (2 atoms): 23 s on 8 vCPUs (AMD EPYC).", "rev-vdW-DF2 single point of a molecule in our DFT code, with a search for lower electronic states (2 atoms): 15 s on 8 vCPUs (AMD EPYC).", "RPBE single point of a molecule in our DFT code, with a search for lower electronic states (2 atoms): 10 s on 8 vCPUs (AMD EPYC).", "HSE06-D3(BJ) single point of a molecule in our DFT code, with a search for lower electronic states (2 atoms): 15 s on 8 vCPUs (AMD EPYC).", "ωB97M-V single point of a molecule in our DFT code, with a search for lower electronic states (2 atoms): 42 s on 8 vCPUs (AMD EPYC).", "rev-vdW-DF2 single point in our DFT code, with a search for lower electronic states (163 atoms): 78 s on 16 vCPUs (AMD EPYC).", "RPBE single point in our DFT code, with a search for lower electronic states (163 atoms): 55 s on 16 vCPUs (AMD EPYC).", "HSE06-D3(BJ) single point in our DFT code, with a search for lower electronic states (163 atoms): 24 s on one H200.", "ωB97M-V single point in our DFT code, with a search for lower electronic states (163 atoms): 66 s on one H200.", "rev-vdW-DF2 single points on 4 structures in our DFT code, with a search for lower electronic states (163 atoms): 685 s on 16 vCPUs (Intel Xeon).", "RPBE single points on 4 structures in our DFT code, with a search for lower electronic states (163 atoms): 254 s on 16 vCPUs (AMD EPYC).", "HSE06-D3(BJ) single points on 4 structures in our DFT code, with a search for lower electronic states (163 atoms): 73 s on one H200.", "ωB97M-V single points on 4 structures in our DFT code, with a search for lower electronic states (163 atoms): 239 s on one H200.", "r²SCAN+rVV10 force constants by finite differences in our DFT code, 5 runs (161 to 163 atoms): 633 to 1,131 s each on 16 vCPUs (AMD EPYC, Intel Xeon).", "r²SCAN+rVV10 force constants by finite differences in our DFT code (2 atoms): 35 s on 8 vCPUs (AMD EPYC).", "single points of a molecule or a capped cluster in HSE06-D3(BJ), ωB97M-V, r²SCAN+rVV10, in a triple-zeta basis, in our DFT code, 6 runs (2 to 20 atoms): 6 to 21 s each on 8 vCPUs (AMD EPYC).", "CCSD(T) of a molecule or a capped cluster in a triple-zeta basis, with MP2 in a quadruple-zeta one, in our DFT code, 5 runs (18 to 20 atoms): 54 to 143 s each on 16 vCPUs (AMD EPYC, Intel Xeon).", "CCSD(T) of a molecule or a capped cluster in a triple-zeta basis, with MP2 in a quadruple-zeta one, in our DFT code (2 atoms): 7 s on 8 vCPUs (AMD EPYC)."]}